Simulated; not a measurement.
{"formula": "Mg2CrRh5B2", "space_group": "P4/mbm", "property": "surface energy and work function", "of": {"face": "(1 1 0)", "termination": "half a plane of Cr, with MgRh2 at 0.97 Å beneath it as cut"}, "method": {"name": "r²SCAN on a slab", "program": "dft", "known_error": "In our r²SCAN tests on four faces of Fe and Ni, work functions were 0.25 to 1.0 eV too low, and Fe's mean surface energy matched measurement; other magnets' are untested."}, "notes": ["The slab was started in the crystal's magnetic order, and no other was tried at the face.", "The surface stress is rough: in our test on one face of a metal, it went from 0.8 to 1.9 N/m with the mesh and the thickness.", "The moments are sizes, for each element's outermost atoms, however deep those lie. Each is within a sphere whose radius is about 0.4 of its atom's shortest bond, so a change in that bond at the face changes the value by that alone.", "The cut leaves half of one plane on each side, and a face that ends in a whole plane can have very different values.", "The cut breaks 20.8 Cr–Rh (2.59 Å), 20.8 Mg–Rh (2.80 Å), 10.4 Rh–Rh (3.04 Å) and 5.2 Mg–B (2.64 Å) bonds per nm², for the two new faces together.", "The slab is bare and stoichiometric. A learned potential (PET-OMat) chose its cut and starting positions, from which r²SCAN relaxed it. A reconstruction may have been missed, and no other thickness was tried.", "The remaining notes are on the crystal's structure and ground state.", "r²SCAN can give a metal moments that are too large, or that the real one lacks, and can choose the wrong order."], "structure": {"cell": {"a": 9.399, "c": 2.897}, "sites": [["Mg", "4g", 0.1769, 0.6769, 0], ["Cr", "2a", 0, 0, 0], ["Rh", "2c", 0, 0.5, 0.5], ["Rh", "8j", 0.0711, 0.2176, 0.5], ["B", "4g", 0.3756, 0.8756, 0]], "relaxed_in": "r²SCAN", "starting_structure": "a calculated one from the Materials Cloud three-dimensional crystals database, as copied in the data set Massive Atomic Diversity", "slab": {"atoms": 80, "thickness_A": 13.3, "surface_cell": {"a": 5.79, "b": 13.29, "gamma": 90.0}}}, "values": {"surface_energy_J_per_m2": 2.01, "work_function_eV": 4.21, "tensile_surface_stress_averaged_over_directions_N_per_m": 2.2, "outer_atoms_move_out_from_slab_middle_A": {"Cr": 0.09}, "moment_within_spheres_of_topmost_atoms_μB": {"Cr": 3.69}, "their_moment_within_spheres_in_the_crystal_μB": {"Cr": 2.85}}, "ground_state": {"method": "r²SCAN", "program": "dft", "energy_above_hull_meV_per_atom": 0, "magnetic_order": "antiferromagnetic"}, "notes_on_the_results": {"notes": ["Another cut of this face gives 2.04 J/m², as the mean of its two sides."]}, "run_times": {"this_property": ["The learned potential PET-OMat, first guess at the structure, which DFT may not use (40 atoms): 8 s on 4 vCPUs (Intel Xeon).", "The learned potential PET-OMat, screening and relaxations of candidate slabs, 3 runs (at most 96 atoms): from 67 s to 88 s (both of those: 1 face) on 16 vCPUs (AMD EPYC), summing to 3.9 min.", "r²SCAN relaxation in a fixed cell, 5 runs (80 atoms, spin-polarised, cell with vacuum): from 2.1 min (16 k-points, 6 steps) to 6.4 min (28 k-points, 5 steps) on 16 vCPUs (AMD EPYC), summing to 22 min.", "r²SCAN single point, 8 runs (spin-polarised): from 97 s (40 atoms, 432 k-points) to 7.9 min (80 atoms, 36 k-points, cell with vacuum) on 16 vCPUs (AMD EPYC), summing to 33 min.", "Together these used 16 vCPU-hours.", "These runs were for 5 cuts of its faces together."]}}